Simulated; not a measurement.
{"formula": "K3Na3MnBr8", "space_group": "R-3m", "property": "orbital make-up of the electronic states", "method": {"name": "r²SCAN+U+rVV10 (U = 1.7 eV on Mn), with Löwdin's projections of the states", "program": "our DFT code", "known_error": "In our tests on eleven compounds of Cr to Ni, VASP's U, which acts on other orbitals than our DFT code's, gave the d states 1 to 9 points more of the valence edge, in one made the lowest empty state another band's, and moved the d states' centre up by up to 0.4 eV and the anion's p down by up to 0.6 in the five where those were compared, while another choice of orbitals often changes a share by 10 to 60% of itself."}, "notes": ["Our DFT code projects the states on free atoms' orbitals, made orthogonal by Löwdin's method, and our own script averages over energy, so counts and shares are approximate.", "A shell's centre is the mean energy of the middle 80% of its filled states, over all its element's atoms, and its marks are the means around their 10% and 90% points. Its count includes its share of the bonds, so a formally empty shell has one too.", "Energies are from the valence-band top, and states are counted down to −12 eV, or −17 for K 3p and Br 4p. A shell may have gaps between its marks, so its centre is a mean and needn't be a level. Weight in a distant band can pull a mark far out, and the centre too.", "The U lowers the filled states of the shell that it acts on and raises the empty ones, so these figures depend on its size.", "The shares of the highest filled and the lowest empty state are means over any states that are degenerate with them. Those within 0.3 eV can differ, since a flatter band nearby can outweigh that state.", "These states are calculated without spin–orbit coupling, which would split Br 4p.", "The remaining notes are on the crystal's structure and ground state.", "In our tests on five chlorides and bromides, the gap in r²SCAN with a U was up to 1.5 eV too narrow.", "r²SCAN+U+rVV10 can choose the wrong magnetic order, or give one to a crystal that really has none."], "caution": "Some of these results are doubtful; see the notes after them.", "values": {"filled_shells": {"K 3p": {"electrons_per_atom": 6.0, "centre_eV": -12.21, "lower_mark_eV": -12.4, "upper_mark_eV": -12.1}, "Mn 3d": {"electrons_per_atom": 5.2, "centre_eV": -2.99, "lower_mark_eV": -3.5, "upper_mark_eV": -0.9}, "Br 4p": {"electrons_per_atom": 5.7, "centre_eV": -1.45, "lower_mark_eV": -2.5, "upper_mark_eV": -0.8}}, "shares_within_0.3_eV_of_the_valence_band_top_percent": {"Br 4p": 77, "Mn 3d": 22, "the rest": 1}, "shares_within_0.3_eV_of_the_conduction_band_bottom_percent": {"Mn 3d": 13, "Br 4p": 6, "the rest": 81}, "shares_of_the_highest_filled_state_percent": {"Br 4p": 78, "Mn 3d": 21, "the rest": 1}, "shares_of_the_lowest_empty_state_percent": {"Br 4p": 4, "the rest": 96}}, "structure": {"cell": {"a": 8.502, "c": 22.311}, "sites": [["K", "9d", 0.5, 0, 0.5], ["Na", "9e", 0.5, 0, 0], ["Mn", "3a", 0, 0, 0], ["Br", "6c", 0, 0, 0.2594], ["Br", "18h", 0.1542, 0.8458, 0.0687]], "relaxed_in": "r²SCAN+U+rVV10 (U = 1.7 eV on Mn)", "starting_structure": "a calculated one from the Alexandria database"}, "ground_state": {"method": "r²SCAN+U+rVV10", "program": "our DFT code", "energy_above_hull_meV_per_atom": 28, "magnetic_order": "antiferromagnetic", "kind_of_order_is_decided_in_this_method": false}, "notes_on_the_results": {"notes": ["The highest energy at which K 3p holds most of the states is −12.00 eV, and the next band begins 8.45 eV above that.", "The rest of the states lies in shells that aren't named, such as most elements' outer s, or in no orbital, as between the atoms. At the conduction-band bottom it is so large that the named shells are a poor description. Most metals' empty p shells aren't projected on, so their neighbours' counts and shares take in part of that weight.", "The remaining notes are on the crystal's structure and ground state.", "The magnetic order is undecided, since the lowest states are too close to rank with confidence. The spins lie 8.5 Å or more apart and hardly couple, so they would be paramagnetic at all but the lowest temperatures.", "The gap depends on the order: in r²SCAN+U+rVV10 and on the same k-points, another state, with a net moment of 5.0 μB per formula unit, has a gap that is 0.16 eV narrower."]}, "run_times": {"this_property": ["Our DFT code, r²SCAN+U+rVV10 single point with density of states (30 atoms, 3×3×3 k-mesh, 245-point k-mesh for the density of states, spin-polarised): 14 min on 16 vCPUs (Intel Xeon)."]}}